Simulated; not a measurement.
{"film": "amorphous In₂O₃", "defect": "an oxygen vacancy", "method": "Plane-wave PAW DFT in VASP 6.6.1, with the potentials In_d, Ga_d_GW, Zn, O and H, at 450 eV, in a periodic amorphous cell of about 72 metal atoms, made self-consistent at the one k-point (¼, ¼, ¼). Each run begins with a rough one in PBEsol, which in a charged cell gives a BRMIX warning, as it starts from neutral atoms. Every run is a single point at a structure that r²SCAN relaxed in our DFT code, in a cell that a learned potential had quenched. A defect's structure is a minimum from a search about one site. It needn't be the lowest there, nor its charge the stable one. The cell has one defect for about 100 O, and a uniform background cancels any charge. Its O are matched to the perfect film's by the least movement, which also names any vacant site, and a distance from the defect is from the nearest of that site and its H. The O K edge is the absorption of X-rays by one O's 1s electron, in the dipole approximation, as the mean of three polarisations. The cell is made self-consistent, without spin, with a whole 1s electron or half of one taken from that O and from the cell, in the meta-GGA r²SCAN or LAK. With that density held, the empty levels are found at four special k-points. A line's energy is its level, plus the cost in total energy of the whole hole in the same functional, plus one constant for each method, which puts crystalline ZnO's highest peak at 537.6 eV, the median of seven published spectra, which span 1.1 eV. Lines are Gaussians, 1 eV wide at half height, and there are no vibrations or excitations of a second electron. Everything is for 528 to 548 eV. The edge is where the cross-section first reaches 0.25 Mb, the mean energy is weighted by it, and a peak is a maximum that stands out by 3% of the highest. An initial-state shift is the depth of r²SCAN's 1s level with no hole, less the mean in the perfect cell. For that, the levels of the half of the atoms that lie furthest from the defect are aligned with the perfect cell's. The O is the hydroxyl's, or at a vacancy the one within 4 Å whose level the vacancy changes most, up or down. It's compared with the O at the same site of the perfect film. A film's spectrum would be the mean over all its O. The initial-state shifts aren't corrected for the charged defect's periodic images or background. In, Ga and Zn count as bonded to O within 2.65, 2.35 and 2.5 Å, and to H within 2.45, 2.2 and 2.25, and H to O within 1.3.", "film's_making": "The film is modelled by 7 cubic, periodic and stoichiometric cells of 180 atoms, with no surface and no hydrogen of their own. A learned potential cooled each from a melt, at 30 K/ps from 1,900 to 700 K, at no pressure. Most compositions were cooled more slowly, but those like this one then tend to crystallise. 5 more of this film's cells were dropped for beginning to crystallise. r²SCAN relaxed the cells to zero pressure, though a cube keeps a shear stress of about 1 GPa, and aged them: it put a vacancy (neutral, and +2) or a proton at each O, or a hydride beside each metal atom, relaxed, undid that and relaxed again, and kept any form that was over 0.04 eV lower with no O–O or metal–metal bond. A wider search can still find lower ones. A sputtered or ALD film isn't made so, and its structure may differ.", "known_errors": "At three sites in r²SCAN with a whole hole, a 3×3×3 mesh in place of the four k-points changed the cross-section by 1% on average, and moved the edge and peaks by at most 0.1 eV, though a faint peak can come or go. No larger cell was tried, and no second code has repeated a spectrum.", "lab_check": "Six measured peaks of crystalline β-Ga₂O₃, In₂O₃ and Mg(OH)₂ were compared with our nearest ones. On the scale that we had fixed beforehand, from the highest peaks of ZnO and MgO, r²SCAN's with a whole hole were 1.0 eV off on average, or 30% of the peaks' spacing, which misses our bar of 15%. That matched different peaks of MgO, so after seeing the spectra we set the scale here on ZnO alone. On it the miss is 0.5 eV (15%) with a whole hole in either functional, which is no fresh test. Half a hole does as well on the oxides, but gives no separate first peak in the hydroxide. The heights weren't checked, and we found no measured spectrum of a film like these or of a defect.", "series": "O K edges: oxygen vacancies in amorphous In₂O₃", "cell": {"name": "cell 3, site 100", "atoms_with_no_defect": "In72 O108", "side_Å": 13.46, "film's_density_g/cm³": 6.77}, "charge": "+2", "metals_about_the_vacant_site_in_the_perfect_film": "In3", "atoms_within_4_Å_of_the_defect_or_described_below,_by_their_numbers_in_this_cell,_xyz_in_Å": "the vacant site: 0.00 0.00 0.00; In 51: -1.26 2.08 -0.03; In 54: -0.02 -1.64 2.05; In 62: 2.26 1.37 -0.83; O 81: 0.63 2.60 -0.91; O 109: 1.74 -2.08 1.02; O 122: -0.47 2.21 1.88; O 97: -1.93 -1.92 1.32; O 89: 2.61 1.01 1.17; O 144: -2.18 1.38 -1.75; O 175: 1.90 -1.63 -2.12; O 106: -3.22 1.16 0.70; O 101: -1.14 -0.66 -3.39; O 178: -0.07 -3.45 -1.65; O 166: -0.22 -0.60 3.78; In 50: 3.42 -0.85 1.52; In 10: 1.90 -3.25 -0.84; O 139: -3.24 -1.85 -1.04; In 20: -3.72 -0.91 0.75; In 40: -1.80 -3.41 -0.63", "O": "atom 122", "is": "the most changed O within 4 Å", "neighbours_(and_how_many_O_each_metal_has)": "In at 2.07 Å (5 O), In at 2.08 Å (6 O), In at 2.10 Å (5 O)", "from_the_defect_Å": 2.94, "in_the_perfect_film": "In at 2.03 Å (6 O), In at 2.06 Å (5 O), In at 2.11 Å (6 O)", "moved_from_there_Å": 0.16, "initial-state_shift_in_r²SCAN_eV": 0.01, "of_which_the_change_from_the_perfect_film_eV": 0.42, "absorption_in_the_perfect_film": {"cross-section_in_Mb_at_every_0.5_eV_from_528_eV": {"r²SCAN, whole hole": "0.00 0.00 0.00 0.01 0.03 0.09 0.20 0.35 0.53 0.72 0.79 0.76 0.71 0.70 0.71 0.65 0.60 0.57 0.54 0.57 0.62 0.71 0.76 0.71 0.61 0.57 0.58 0.57 0.49 0.40 0.34 0.30 0.29 0.29 0.29 0.29 0.31 0.32 0.31 0.31 0.33", "r²SCAN, half a hole": "0.00 0.00 0.01 0.03 0.07 0.13 0.22 0.33 0.50 0.72 0.87 0.81 0.75 0.76 0.82 0.82 0.74 0.66 0.63 0.62 0.68 0.81 0.91 0.88 0.78 0.74 0.76 0.75 0.63 0.51 0.42 0.37 0.36 0.34 0.33 0.35 0.36 0.34 0.34 0.36 0.36", "LAK, whole hole": "0.00 0.00 0.00 0.01 0.04 0.10 0.21 0.37 0.52 0.67 0.73 0.72 0.72 0.76 0.75 0.63 0.56 0.53 0.52 0.56 0.62 0.69 0.72 0.66 0.57 0.53 0.55 0.55 0.50 0.41 0.34 0.29 0.28 0.28 0.28 0.29 0.31 0.31 0.30 0.30 0.33"}, "peaks_in_eV_(and_Mb)": {"r²SCAN, whole hole": "533.0 (0.79), 539.0 (0.76)", "r²SCAN, half a hole": "533.1 (0.87), 535.2 (0.83), 539.1 (0.91), 541.2 (0.77)", "LAK, whole hole": "534.7 (0.77), 538.9 (0.73), 541.3 (0.56)"}, "edge_eV": {"r²SCAN, whole hole": 531.18, "r²SCAN, half a hole": 531.13, "LAK, whole hole": 531.13}, "mean_energy_eV": {"r²SCAN, whole hole": 538.3, "r²SCAN, half a hole": 538.46, "LAK, whole hole": 538.26}}, "absorption_with_the_defect": {"cross-section_in_Mb_at_every_0.5_eV_from_528_eV": {"r²SCAN, whole hole": "0.00 0.00 0.00 0.01 0.03 0.10 0.27 0.53 0.74 0.85 0.82 0.70 0.58 0.55 0.62 0.67 0.66 0.59 0.53 0.53 0.53 0.54 0.60 0.64 0.62 0.56 0.52 0.53 0.53 0.50 0.44 0.40 0.37 0.36 0.34 0.31 0.31 0.32 0.29 0.27 0.29", "r²SCAN, half a hole": "0.00 0.00 0.00 0.02 0.07 0.17 0.31 0.47 0.66 0.87 0.97 0.88 0.70 0.64 0.71 0.81 0.79 0.70 0.64 0.60 0.58 0.63 0.71 0.76 0.74 0.70 0.65 0.66 0.68 0.62 0.53 0.48 0.47 0.43 0.38 0.37 0.37 0.34 0.31 0.32 0.32", "LAK, whole hole": "0.00 0.00 0.00 0.01 0.05 0.14 0.33 0.55 0.70 0.78 0.74 0.64 0.56 0.59 0.69 0.71 0.64 0.55 0.50 0.51 0.51 0.52 0.57 0.60 0.59 0.55 0.52 0.51 0.51 0.49 0.44 0.39 0.36 0.35 0.33 0.30 0.31 0.31 0.28 0.26 0.28"}, "peaks_in_eV_(and_Mb)": {"r²SCAN, whole hole": "532.6 (0.86), 535.7 (0.67), 539.6 (0.64)", "r²SCAN, half a hole": "533.0 (0.97), 535.7 (0.82), 539.5 (0.76), 541.9 (0.68)", "LAK, whole hole": "532.6 (0.78), 535.3 (0.72), 539.6 (0.60)"}, "edge_eV": {"r²SCAN, whole hole": 530.95, "r²SCAN, half a hole": 530.78, "LAK, whole hole": 530.82}, "mean_energy_eV": {"r²SCAN, whole hole": 538.24, "r²SCAN, half a hole": 538.35, "LAK, whole hole": 538.19}}, "change_from_the_perfect_film_eV": {"edge": {"r²SCAN, whole hole": -0.23, "r²SCAN, half a hole": -0.35, "LAK, whole hole": -0.31}, "mean energy": {"r²SCAN, whole hole": -0.05, "r²SCAN, half a hole": -0.11, "LAK, whole hole": -0.07}}, "run_times": ["r²SCAN ground state, with core levels and field gradients, in VASP, 2 runs (179 to 180 atoms): 461 to 600 s each on 16 vCPUs (Intel Xeon).", "r²SCAN single point with a core hole, and its absorption at that density, in VASP, 2 runs (179 to 180 atoms): 1,511 to 1,979 s each on 16 vCPUs (AMD EPYC, Intel Xeon).", "r²SCAN single point with half a core hole, and its absorption at that density, in VASP, 2 runs (179 to 180 atoms): 1,222 to 1,936 s each on 16 vCPUs (AMD EPYC).", "LAK single point with a core hole, and its absorption at that density, in VASP, 2 runs (179 to 180 atoms): 1,741 to 2,036 s each on 16 vCPUs (AMD EPYC, Intel Xeon).", "LAK ground state, with core levels and field gradients, in VASP, 2 runs (179 to 180 atoms): 860 to 909 s each on 16 vCPUs (AMD EPYC, Intel Xeon)."]}